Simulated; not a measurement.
{"material": "amorphous Si₁₈Ge₁₃Se₄₇Te₂₂", "nominal_atomic_percent": {"Ge": 13.0, "Se": 47.0, "Si": 18.0, "Te": 22.0}, "how_its_cells_were_made": "A learned potential (a NEP) cooled 6 melts of about 100 atoms (starting temperature 1200 K) at 0.7 K/ps, under 0.3 GPa, and another, PET-MAD, annealed them. VASP, in r²SCAN+rVV10 without spin, then relaxed each glass's atoms and volume at 0 K. The melts were cooled under a load, which was chosen to bring six trial glasses near their measured densities. So fast a quench leaves more disorder than a real glass has, and the composition may really crystallise or unmix.", "cell": "Number 6 of 6. One cell's values scatter about the glass's.", "atoms_in_the_cell": {"Ge": 13, "Se": 47, "Si": 18, "Te": 22}, "structure": {"method": "A learned potential's quench, last relaxed in r²SCAN+rVV10 by our DFT code.", "cubic_cell_side_angstrom": 14.755, "positions_angstrom": {"Ge": [[12.17, 6.64, 2.77], [14.19, 1.49, 6.78], [4.36, 10.76, 7.03], [8.72, 14.46, 3.09], [1.44, 12.8, 6.21], [4.86, 5.31, 11.51], [14.16, 1.48, 1.07], [9.05, 4.13, 7.77], [11.63, 4.27, 5.62], [13.97, 8.13, 5.96], [1.97, 1.19, 13.3], [10.87, 13.03, 14.7], [10.59, 6.18, 14.44]], "Se": [[11.67, 9.89, 13.19], [5.62, 4.34, 13.54], [7.88, 2.83, 0.8], [5.75, 11.32, 2.74], [2.74, 9.1, 3.72], [3.45, 10.11, 11.31], [1.27, 3.23, 12.34], [5.93, 9.37, 5.91], [5.15, 9.01, 14.16], [6.03, 12.42, 12.86], [6.17, 7.22, 11.0], [14.36, 9.44, 11.07], [14.75, 14.68, 12.86], [12.72, 12.55, 10.46], [8.32, 6.84, 0.5], [10.74, 9.46, 9.51], [5.11, 0.26, 0.81], [8.58, 8.91, 3.79], [13.66, 2.45, 3.22], [11.17, 0.07, 13.08], [9.05, 2.17, 6.38], [3.8, 0.4, 12.09], [14.57, 6.62, 2.76], [10.21, 1.54, 3.01], [2.68, 6.57, 0.71], [11.34, 4.26, 8.1], [7.14, 10.04, 9.3], [6.68, 0.3, 4.14], [12.89, 2.85, 14.34], [2.89, 12.23, 14.46], [3.71, 12.44, 5.47], [8.37, 13.8, 0.77], [12.86, 2.38, 10.6], [11.58, 8.66, 1.67], [2.89, 6.52, 12.06], [8.65, 10.47, 0.63], [9.43, 12.34, 3.9], [13.47, 7.43, 8.29], [7.65, 3.67, 9.62], [0.33, 9.54, 0.2], [11.11, 4.82, 1.83], [9.19, 12.05, 11.69], [11.75, 6.84, 5.13], [7.43, 1.13, 12.49], [5.64, 7.43, 2.75], [5.69, 11.85, 8.72], [4.1, 3.69, 9.94]], "Si": [[12.24, 0.7, 3.59], [4.45, 13.75, 13.77], [4.34, 10.91, 13.24], [7.06, 2.27, 5.29], [5.74, 3.92, 8.38], [9.28, 8.51, 1.61], [0.51, 7.28, 0.7], [13.75, 8.88, 13.21], [8.0, 10.87, 2.78], [9.15, 11.15, 9.58], [10.82, 13.57, 11.22], [7.67, 3.31, 13.3], [5.03, 9.37, 3.79], [12.27, 10.39, 11.02], [14.04, 2.09, 12.52], [7.18, 0.86, 14.71], [3.38, 7.04, 2.86], [4.42, 8.22, 12.12]], "Te": [[8.43, 6.42, 6.78], [0.38, 5.55, 8.54], [1.68, 0.63, 5.88], [2.02, 1.39, 1.14], [7.11, 4.38, 3.98], [2.56, 6.35, 7.16], [3.02, 4.91, 4.22], [9.37, 12.96, 7.83], [12.77, 10.51, 6.37], [14.33, 4.04, 6.07], [0.09, 1.32, 9.25], [9.73, 4.41, 12.49], [14.53, 11.57, 4.59], [2.13, 9.63, 7.9], [5.12, 1.99, 6.88], [1.34, 12.18, 8.69], [12.19, 0.01, 6.02], [13.95, 6.38, 13.51], [13.05, 13.88, 1.69], [10.0, 0.36, 9.42], [4.86, 3.73, 2.53], [5.69, 6.22, 7.33]]}}, "density": {"method": "The volume that VASP's r²SCAN+rVV10 gave after the learned potential's quench.", "known_error": "It was about 4% under the measured density in 32 chalcogenide glasses and films.", "g_per_cm3": 4.12}, "thermal_conductivity": {"method": "Calculated by the harmonic theory of Allen and Feldman, in r²SCAN+rVV10 without spin, by our plane-wave PAW DFT code. That relaxed the cell's atoms again at its volume, to 0.003 eV/Å, and found its force constants by perturbation theory, at 300 eV and Γ. They were interpolated to 4×4×4 wavevectors, with the long-ranged forces of the Born charges. A mode's diffusivity sums its couplings to the others by the heat flux, and we gave that sum's delta function a Gaussian's standard deviation of 0.41 meV, which is four spacings of the lower half of the modes. The modes have Bose–Einstein statistics, and the structure is frozen at every temperature. Anharmonicity, the long free paths of sound waves, any electrons' heat and a film's interfaces are left out.", "known_error": "It usually reads low, and it failed its check on changes. For about 35 chalcogenide glasses and films at room temperature, it gave a median of about 0.75 of the measured value, and 0.6 to 1.15 for eight in ten. Most bulk selenides read about 0.7, as did Ge₂Sb₂Te₅, the best-measured film, while one laboratory's films and two Te-rich glasses mostly read high. It followed the changes among bulk Ge–Ga–Se glasses, but among like tellurides it did worse than assuming none. Other temperatures are unchecked, and many such glasses soften or crystallise below 600 K.", "at_300_k_w_per_m_k": 0.144, "along_x_y_and_z_at_300_k_w_per_m_k": [0.147, 0.146, 0.137], "by_temperature_w_per_m_k": {"100 K": 0.129, "150 K": 0.136, "200 K": 0.14, "250 K": 0.142, "300 K": 0.144, "400 K": 0.145, "500 K": 0.146, "600 K": 0.146}}, "dielectric_response": {"method": "Perturbation theory in r²SCAN+rVV10 by our DFT code, on one shifted k-point, with the ions' part from the harmonic modes at Γ. One soft mode can dominate that part in a cell.", "known_error": "These weren't checked against measurements, and defect levels in a quenched cell's gap can inflate them. In 99 chalcogenide cells the electronic constant was a median 6% above that of a method in VASP, and the static one 9%. In this cell, the program warned that the k-points may be too few for this response.", "electronic_dielectric_constant": 7.05, "static_dielectric_constant": 10.0, "mean_born_charges_e": {"Ge": 2.21, "Se": -1.29, "Si": 2.34, "Te": -0.46}}, "run_times": ["r²SCAN+rVV10 relaxation, perturbation theory with a field and Allen–Feldman sums in our DFT code (100 atoms): 1,207 s on 16 vCPUs (AMD EPYC)."]}